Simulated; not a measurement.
{"formula": "Sr3W2O9", "space_group": "R-3c", "property": "refractive index and optical absorption", "method": {"name": "r²SCAN by independent particles, moved to HSE06's gap, without excitons, local fields, phonons or spin–orbit coupling", "program": "dft", "known_error": "In our tests on 54 crystals with direct gaps over 1.2 eV, it missed the refractive index measured below the gap by 3% on average, while Abbe numbers were about a quarter too high, and absorption near the edge was often only half the measured."}, "notes": ["If p, d or f levels of W form a band edge, spin–orbit coupling mixes them, which can brighten a weak or forbidden transition, though not one that parity forbids, and can shrink the spread between polarisations.", "The onsets share the error of HSE06's gap. In our tests on 35 oxides of early transition metals to which it gave over 4 eV, HSE06's gap was always wider than the measured one, mostly an edge of absorption, by 1.0 eV on average.", "Coordinates of k are in the reciprocal axes of the conventional cell.", "The remaining notes are on the crystal's structure and ground state.", "In a wide-gap oxide of Ti, V, Nb, Ta, Mo or W, the gap in r²SCAN is typically 0 to 15% below the measured edge of absorption, by our tests."], "values": {"refractive_index_at_long_wavelengths": 2.03, "electronic_permittivity": 4.12, "refractive_index_at_589_nm": 2.07, "refractive_index_at_589_nm_by_polarisation": {"across c": 2.11, "along c": 1.99}, "birefringence_at_long_wavelengths": 0.111, "birefringence_at_589_nm": 0.121, "abbe_number": 33, "onset_of_direct_absorption_at_1_per_μm_eV": 5.18, "onset_above_band_gap_eV": 0.24, "onset_of_direct_absorption_at_10_per_μm_eV": 5.43, "direct_absorption_at_589_nm_per_μm": 0, "efficiency_of_an_ideal_solar_cell_0.5_μm_thick_by_direct_absorption_percent": 0.0}, "structure": {"cell": {"a": 9.769, "c": 13.559}, "sites": [["Sr", "18e", 0.3253, 0, 0.25], ["W", "12c", 0, 0, 0.1424], ["O", "18e", 0.8493, 0, 0.25], ["O", "36f", 0.005, 0.1706, 0.4132]], "relaxed_in": "r²SCAN", "starting_structure": "a calculated one from the Materials Project"}, "ground_state": {"method": "r²SCAN", "program": "dft", "energy_above_hull_meV_per_atom": 68, "magnetic_order": "none"}, "notes_on_the_results": {"notes": ["Every transition is moved up by 1.09 eV, which makes the least direct gap 5.02 eV, as in HSE06. The band gap in HSE06 is 4.94 eV, and without phonons nothing is absorbed between the two.", "The transition across r²SCAN's least direct gap, at a point near k = (0.15, 0.08, 0.05), is forbidden or nearly so: its Kane energy 2|p|²/m is under 0.01 eV. The first transition at that point whose mean Kane energy is 1 eV or more lies 1.30 eV higher.", "Some polarisation reaches 1 per μm at 5.13 eV, and at 5.28 eV all of them do, a spread of 0.14 eV. By axis, it is first reached at 5.13 eV across c and 5.28 eV along c.", "Up to 12 eV, the mean ε₂, smoothed, has peaks of 6.2 at 6.1 eV, 3.5 at 7.5 eV and 5.2 at 10.5 eV."]}, "run_times": {"this_property": ["HSE06 single point with band energies (28 atoms, 3×3×3 k-mesh, bands at 5 k-points): 55 s on 16 vCPUs (AMD EPYC).", "r²SCAN single point with independent-particle optics, 2 runs (28 atoms, 50 k-points): 32 s (1 k-point for the optics, 98 empty bands) and 34 min (132 empty bands) on 4 vCPUs (AMD EPYC).", "Together these used 2.5 vCPU-hours."]}}